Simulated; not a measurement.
{"material": "amorphous SiO₂/largely crystalline HfO₂ with an oxide layer of 75% Na and 25% Ga", "family": "dipole layers between amorphous silica and largely crystalline hafnia", "design": {"dopant": "Ga", "codopant": "Na", "share": 75}, "added_cations_1e14_per_cm2": {"Ga": 1.81, "Na": 5.44}, "method": "Learned potentials made this structure. NEP89 quenched the two films, and PET-MAD relaxed them, and then, with every mass set to 25 u, melted the middle of the stack at 5000 K, held it at 3200 K for 4.5 ps, cooled it to 1400 K in 9 ps and then to 100 K, and relaxed it. r²SCAN at 500 eV (PAW, Γ point, dipole correction) then relaxed it for up to 12 steps, towards 0.12 eV/Å. Atoms tagged 0 stayed where the potentials put them, and those tagged 2 moved as one body. The undoped stacks' and crystalline oxides' values were calculated beforehand in the DFT code, with the same PAW files. A threshold shift is the vacuum step of a blank, which is the same stack with a layer of HfO₂, less this stack's.", "check_against_measurements": "This method missed its check: for six elements, differences between mean shifts were 0.32 V off, where 0.25 was allowed and predicting no change gives 0.44. That supports a large change's direction, and not its size. The other quantities are unchecked. No measured shift was compared for Ga. No measured shift was compared for Na.", "limits": "There is no silicon channel, gate metal or fixed charge, and the layer was put at the interface by hand. The potentials have no explicit long-range electrostatics. PET-MAD's energies favour large dipoles more than r²SCAN's do, so it probably exaggerates differences between layers. The slab's free faces can set its gap. The melt's height is fixed by an assumed volume for each oxide, which the added thickness mostly repeats.", "note": "This is one small glass. Its step scatters from glass to glass by 0.6 to 1.2 V, depending on the layer, so only the mean of many is a prediction. A state's shares are as the DFT code divides it among the atoms, and another division would give other shares.", "zero_of_the_shifts": "The blank only adds HfO₂ to HfO₂, which should shift nothing, yet its vacuum step lies 0.26 ± 0.05 V from that of the stack with no layer, for an unknown cause. So the zero of these shifts is unsure by about that much, and those from the blank were mostly more negative than the measured ones.", "threshold_shift_of_all_cells_V": {"mean": -1.174, "standard_error": 0.081, "cells": 125, "mean_from_the_stack_with_no_layer": -0.91}, "r2SCAN": {"vacuum_step_hafnia_less_silica_eV": -0.417, "slab_gap_eV": 3.855, "highest_filled_state_shares": {"O": 0.94, "Si": 0.05, "Hf": 0.0, "Ga": 0.0, "Na": 0.02}, "lowest_empty_state_shares": {"O": 0.53, "Si": 0.04, "Hf": 0.33, "Ga": 0.03, "Na": 0.06}, "threshold_shift_V": -1.273, "largest_force_left_eV_per_angstrom": 0.097, "dopants": {"Ga": {"effective_coordination_number": 3.94, "oxygen_bond_angstrom": 1.835, "share_of_its_oxygens_on_Si": 0.43, "share_of_its_oxygens_on_Hf": 0.43}, "Na": {"effective_coordination_number": 4.2, "oxygen_bond_angstrom": 2.445, "share_of_its_oxygens_on_Si": 0.45, "share_of_its_oxygens_on_Hf": 0.55}}, "Si_O_Si_bridges": 45, "oxygens_on_one_Si": 6, "O_O_bonds": 0}, "structure_from_the_learned_potentials": {"cell_angstrom": [10.5, 10.5, 28.0], "elements": "O O O O O O O O O Si O O Si Si O Si Si Si O O O O O O O Si O O O O O Si O O O O O O O O O O Si Si Si O Si O O O Si O O O Si Si O O Si Si Si O Si O Si Si O O Si O Si Si O Hf O O O O O O O Hf Hf O O O Hf Hf O Hf O O O Hf Hf O Hf O O O Hf O O O O O O Hf O O O O Hf O O Hf O Hf Hf O O O O Hf O Hf O O O O O Hf O Hf Hf O Hf Hf O Hf O Hf O O Ga Ga O O Na Na Na Na O O O O Na Na", "tags": "10010001001010111010110111011000110111100011001000000010111011111011000022212112122111212112221111111212121121222111112212211211122222122122212211111111111111", "positions_angstrom": [[2.029, 1.989, 10.442], [7.977, 2.748, 6.755], [0.426, 9.484, 7.337], [0.912, 7.777, 10.95], [2.584, 2.646, 5.627], [4.185, 0.449, 6.089], [9.515, 9.741, 5.151], [1.575, 5.538, 9.769], [2.039, 4.202, 7.654], [7.746, 1.691, 7.95], [0.141, 9.927, 12.006], [6.371, 1.012, 7.494], [2.535, 0.828, 9.4], [0.568, 9.525, 5.711], [6.088, 5.701, 14.879], [5.312, 5.08, 9.499], [1.93, 6.538, 11.049], [9.56, 9.828, 8.125], [6.657, 0.0, 9.861], [1.297, 8.131, 5.214], [8.493, 6.07, 10.07], [4.147, 0.628, 9.574], [8.597, 4.931, 5.514], [8.62, 8.188, 11.709], [7.703, 2.245, 9.51], [2.146, 2.233, 12.142], [0.085, 3.268, 6.126], [7.557, 6.126, 12.709], [5.764, 6.344, 10.414], [8.351, 9.051, 7.37], [9.152, 0.88, 7.955], [5.559, 10.349, 6.747], [3.706, 2.717, 12.361], [2.212, 5.812, 12.43], [2.138, 6.81, 7.389], [1.887, 9.971, 9.991], [9.54, 9.456, 9.66], [6.202, 1.972, 11.722], [2.324, 6.884, 16.944], [9.245, 4.48, 8.097], [2.243, 1.184, 7.78], [7.773, 6.522, 7.465], [8.704, 6.545, 11.638], [4.78, 7.379, 11.197], [9.147, 3.828, 6.589], [1.614, 5.299, 5.331], [5.102, 3.209, 11.784], [8.038, 7.598, 5.128], [1.598, 0.23, 5.378], [6.657, 4.666, 8.724], [1.607, 3.85, 6.135], [4.051, 5.562, 8.647], [10.165, 6.702, 6.494], [6.602, 9.758, 5.607], [7.234, 1.234, 10.714], [1.216, 6.734, 6.054], [2.665, 8.996, 12.509], [5.089, 7.074, 12.767], [5.207, 9.906, 9.509], [2.69, 1.112, 6.21], [6.076, 5.852, 13.269], [3.352, 7.117, 10.563], [9.259, 9.594, 11.24], [5.082, 8.906, 10.775], [1.542, 9.225, 11.444], [8.066, 5.465, 8.645], [4.852, 3.76, 10.292], [5.404, 7.41, 17.892], [8.619, 6.443, 6.092], [5.19, 9.317, 7.978], [2.451, 5.576, 8.402], [8.099, 9.102, 5.758], [5.468, 3.953, 21.055], [3.998, 7.454, 22.442], [2.702, 2.207, 22.817], [0.651, 5.28, 14.903], [5.144, 9.204, 22.868], [7.376, 8.26, 16.622], [0.033, 8.07, 16.283], [7.997, 3.955, 20.865], [6.714, 0.56, 17.131], [6.584, 5.704, 21.346], [1.334, 2.207, 21.342], [1.416, 2.111, 19.25], [6.774, 5.655, 19.299], [7.21, 3.833, 17.016], [1.335, 9.206, 21.34], [0.36, 7.43, 18.196], [10.396, 2.204, 22.869], [2.626, 0.406, 18.603], [9.473, 2.711, 15.802], [2.703, 9.208, 22.815], [2.701, 5.71, 22.816], [3.998, 0.454, 22.445], [8.076, 4.158, 18.767], [3.805, 2.043, 18.269], [5.502, 9.322, 17.003], [3.51, 4.23, 15.522], [1.588, 0.783, 16.946], [8.447, 0.161, 14.899], [7.485, 7.443, 18.605], [2.748, 7.456, 20.858], [4.563, 9.585, 15.398], [5.143, 5.703, 22.868], [9.138, 5.944, 18.198], [7.952, 5.706, 22.821], [6.829, 2.299, 19.289], [7.666, 1.782, 15.79], [0.218, 3.956, 21.056], [6.809, 9.359, 19.206], [0.219, 7.456, 21.055], [10.396, 9.205, 22.868], [9.249, 7.455, 22.448], [3.867, 9.345, 18.245], [1.427, 8.961, 19.099], [2.85, 3.706, 18.756], [9.306, 2.556, 18.771], [9.031, 9.315, 16.363], [3.997, 3.953, 22.446], [7.998, 0.455, 20.863], [9.215, 8.6, 18.446], [7.954, 2.207, 22.822], [7.999, 7.454, 20.863], [0.195, 2.191, 17.358], [9.985, 5.732, 12.11], [6.585, 2.206, 21.348], [4.118, 5.118, 18.122], [9.325, 0.522, 17.4], [1.624, 5.921, 19.219], [2.748, 0.456, 20.859], [5.47, 0.456, 21.055], [9.25, 0.454, 22.446], [0.219, 0.455, 21.051], [1.333, 5.707, 21.342], [3.498, 7.097, 18.568], [5.144, 2.204, 22.872], [6.586, 9.205, 21.345], [7.886, 0.704, 18.847], [5.472, 7.454, 21.054], [9.248, 3.955, 22.449], [7.953, 9.208, 22.82], [5.398, 4.272, 16.058], [2.745, 3.956, 20.861], [10.395, 5.706, 22.87], [2.041, 5.177, 16.059], [0.786, 4.949, 13.147], [0.924, 3.305, 12.32], [5.988, 2.63, 15.095], [2.522, 8.389, 14.767], [4.45, 10.071, 13.163], [9.047, 5.236, 15.726], [0.235, 3.702, 10.063], [1.43, 3.866, 17.293], [2.002, 1.111, 13.237], [8.414, 0.49, 11.562], [5.645, 4.408, 12.685], [10.266, 1.075, 13.612], [3.197, 1.618, 15.205]]}, "structure_after_r2SCAN": {"cell_angstrom": [10.5, 10.5, 28.0], "elements": "O O O O O O O O O Si O O Si Si O Si Si Si O O O O O O O Si O O O O O Si O O O O O O O O O O Si Si Si O Si O O O Si O O O Si Si O O Si Si Si O Si O Si Si O O Si O Si Si O Hf O O O O O O O Hf Hf O O O Hf Hf O Hf O O O Hf Hf O Hf O O O Hf O O O O O O Hf O O O O Hf O O Hf O Hf Hf O O O O Hf O Hf O O O O O Hf O Hf Hf O Hf Hf O Hf O Hf O O Ga Ga O O Na Na Na Na O O O O Na Na", "tags": "10010001001010111010110111011000110111100011001000000010111011111011000022212112122111212112221111111212121121222111112212211211122222122122212211111111111111", "positions_angstrom": [[2.025, 2.016, 10.396], [7.977, 2.748, 6.755], [0.426, 9.484, 7.337], [0.874, 7.785, 10.9], [2.584, 2.646, 5.627], [4.185, 0.449, 6.089], [9.515, 9.741, 5.151], [1.558, 5.542, 9.751], [2.039, 4.202, 7.654], [7.746, 1.691, 7.95], [0.115, 9.926, 12.0], [6.371, 1.012, 7.494], [2.527, 0.834, 9.388], [0.568, 9.525, 5.711], [6.039, 5.649, 14.814], [5.308, 5.072, 9.493], [1.899, 6.553, 11.028], [9.56, 9.828, 8.125], [6.649, 0.0, 9.852], [1.297, 8.131, 5.214], [8.435, 6.144, 10.038], [4.135, 0.623, 9.574], [8.597, 4.931, 5.514], [8.596, 8.203, 11.721], [7.693, 2.254, 9.502], [2.132, 2.232, 12.091], [0.085, 3.268, 6.126], [7.565, 6.133, 12.718], [5.732, 6.334, 10.418], [8.351, 9.051, 7.37], [9.152, 0.88, 7.955], [5.559, 10.349, 6.747], [3.677, 2.742, 12.322], [2.162, 5.8, 12.396], [2.138, 6.81, 7.389], [1.853, 9.991, 9.976], [9.524, 9.45, 9.658], [6.184, 1.972, 11.703], [2.053, 6.903, 16.706], [9.245, 4.48, 8.097], [2.243, 1.184, 7.78], [7.773, 6.522, 7.465], [8.677, 6.563, 11.608], [4.746, 7.383, 11.185], [9.147, 3.828, 6.589], [1.614, 5.299, 5.331], [5.081, 3.205, 11.749], [8.038, 7.598, 5.128], [1.598, 0.23, 5.378], [6.657, 4.666, 8.724], [1.607, 3.85, 6.135], [4.051, 5.562, 8.647], [10.165, 6.702, 6.494], [6.602, 9.758, 5.607], [7.219, 1.238, 10.698], [1.216, 6.734, 6.054], [2.619, 8.941, 12.469], [5.072, 7.083, 12.746], [5.199, 9.905, 9.506], [2.69, 1.112, 6.21], [6.057, 5.858, 13.218], [3.323, 7.124, 10.54], [9.234, 9.605, 11.234], [5.064, 8.902, 10.757], [1.503, 9.227, 11.417], [8.066, 5.465, 8.645], [4.844, 3.728, 10.244], [5.101, 7.336, 17.584], [8.619, 6.443, 6.092], [5.19, 9.317, 7.978], [2.451, 5.576, 8.402], [8.099, 9.102, 5.758], [5.12, 3.89, 20.729], [3.65, 7.39, 22.117], [2.354, 2.143, 22.492], [0.41, 5.292, 14.768], [4.797, 9.14, 22.542], [7.04, 8.241, 16.299], [-0.232, 8.084, 15.955], [7.65, 3.891, 20.539], [6.44, 0.516, 16.826], [6.236, 5.64, 21.02], [0.986, 2.143, 21.017], [1.114, 2.026, 18.926], [6.47, 5.578, 18.964], [7.017, 3.7, 16.711], [0.987, 9.142, 21.014], [0.052, 7.392, 17.869], [10.048, 2.14, 22.543], [2.275, 0.284, 18.31], [9.26, 2.643, 15.432], [2.355, 9.145, 22.489], [2.354, 5.646, 22.491], [3.65, 0.39, 22.119], [7.816, 4.118, 18.47], [3.501, 1.917, 17.915], [5.204, 9.303, 16.812], [3.318, 4.303, 15.27], [1.263, 0.667, 16.634], [8.161, 0.12, 14.573], [7.168, 7.382, 18.27], [2.4, 7.392, 20.532], [4.172, 9.751, 15.305], [4.795, 5.639, 22.542], [8.835, 5.907, 17.862], [7.604, 5.643, 22.496], [6.522, 2.241, 18.97], [7.416, 1.732, 15.488], [-0.13, 3.892, 20.73], [6.476, 9.305, 18.877], [-0.129, 7.392, 20.729], [10.048, 9.142, 22.542], [8.901, 7.391, 22.122], [3.576, 9.247, 18.086], [1.069, 8.959, 18.798], [2.588, 3.572, 18.453], [9.027, 2.503, 18.451], [8.716, 9.263, 16.03], [3.649, 3.889, 22.12], [7.65, 0.392, 20.538], [8.89, 8.564, 18.098], [7.606, 2.143, 22.497], [7.652, 7.39, 20.538], [-0.082, 2.123, 17.035], [9.948, 5.683, 11.966], [6.237, 2.142, 21.022], [3.805, 5.052, 17.906], [9.008, 0.503, 17.038], [1.251, 5.896, 18.901], [2.4, 0.392, 20.533], [5.122, 0.392, 20.73], [8.903, 0.39, 22.121], [-0.129, 0.392, 20.726], [0.985, 5.643, 21.016], [3.217, 7.048, 18.341], [4.797, 2.14, 22.547], [6.238, 9.141, 21.019], [7.597, 0.668, 18.525], [5.124, 7.39, 20.729], [8.9, 3.891, 22.124], [7.606, 9.144, 22.495], [5.18, 4.207, 15.854], [2.397, 3.892, 20.536], [10.047, 5.642, 22.544], [1.838, 5.186, 15.866], [0.714, 4.931, 13.057], [0.885, 3.27, 12.281], [5.686, 2.57, 14.852], [2.143, 8.591, 14.756], [4.26, 10.193, 13.107], [8.745, 5.131, 15.389], [0.215, 3.716, 10.063], [1.211, 3.769, 16.979], [1.995, 1.061, 13.131], [8.414, 0.515, 11.53], [5.656, 4.425, 12.594], [10.205, 1.193, 13.538], [3.126, 1.488, 15.18]]}, "run_times": ["melt and quench of 2 cells with the learned potential PET-MAD, 64 runs (158 atoms): 2,685 to 6,241 s each on 4 vCPUs (AMD EPYC, Intel Xeon).", "r²SCAN relaxation, 125 runs (158 atoms): 138 to 780 s each on 16 vCPUs (AMD EPYC, Intel Xeon).", "HSE06 single point, 4 runs (158 atoms): 514 to 1,085 s each on 16 vCPUs (AMD EPYC, Intel Xeon)."]}